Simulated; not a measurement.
{"formula": "WSe2", "space_group": "P6_3mc", "property": "band gap under pressure", "method": {"name": "r²SCAN+rVV10, from cells of slightly less and more volume with the shape and atoms relaxed, at 0 K", "program": "dft", "known_error": "In our tests of r²SCAN on nine mostly stiff crystals without moments, the gap's dE/d ln V was on average 1.0 eV from the measured one and its dE/dP 7 meV per GPa, though a soft crystal's error per GPa can be many times that."}, "notes": ["Its molecules, chains or layers are only weakly bound to one another, so the modulus, and any slope per GPa, is rough.", "The slopes leave out spin–orbit coupling, which can change them.", "The remaining notes are on the crystal's structure and ground state.", "The gap in r²SCAN+rVV10 is typically 20 to 30% too narrow, by our tests."], "caution": "Some of these results are doubtful; see the notes after them.", "structure": {"cell": {"a": 3.303, "c": 26.5}, "sites": [["W", "2b", "1/3", "2/3", 0], ["W", "2b", "1/3", "2/3", 0.2517], ["Se", "2a", 0, 0, 0.0628], ["Se", "2a", 0, 0, 0.4372], ["Se", "2b", "1/3", "2/3", 0.6889], ["Se", "2b", "1/3", "2/3", 0.8145]], "relaxed_in": "r²SCAN+rVV10", "starting_structure": "a calculated one from the Open Quantum Materials Database"}, "values": {"gap_slope_with_pressure_meV_per_GPa": -95.7, "gap_slope_with_log_volume_eV": 3.39, "least_direct_gap_slope_with_log_volume_eV": -0.58, "hydrostatic_bulk_modulus_GPa": 35.4}, "measured": ["Measured on WSe2 (P63/mmc): bulk modulus 72 GPa."], "ground_state": {"method": "r²SCAN+rVV10", "program": "dft", "energy_above_hull_meV_per_atom": 5, "band_gap_eV": 1.19, "band_gap_with_spin_orbit_eV": 1.1, "magnetic_order": "none"}, "notes_on_the_results": {"notes": ["With 2% less and more volume (steps of 0.02 in ln V), and the shape and atoms relaxed, the pressure changes by +0.80 and −0.62 GPa, which is a bulk modulus of 35.4 GPa. Each 1% of volume changes a by 0.10% and c by 0.80%.", "The r²SCAN+rVV10 gap changes by −70 meV when squeezed and by +66 meV when stretched, so dE/d ln V is 3.39 eV and dE/dP is −95.7 meV per GPa.", "The least direct gap changes by +10 meV when squeezed and by −13 meV when stretched, so its dE/d ln V is −0.58 eV and its dE/dP is 16.3 meV per GPa.", "A slope of under 1 eV in the volume is within the method's error, so even its sign is unsure.", "The remaining notes are on the crystal's structure and ground state.", "The crystal lies 5 meV per atom above another structure of this formula, a measured one (COD 9012193) in space group P6_3/mmc."]}, "run_times": {"this_property": ["r²SCAN+rVV10 relaxation in a fixed cell, 5 runs (12 atoms, 242 k-points): from 19 s (2 steps) to 32 s (3 steps) on 16 vCPUs (AMD EPYC), summing to 2.0 min.", "r²SCAN+rVV10 single point with band energies, 3 runs (12 atoms, 49 k-points, bands at 33 k-points): 19 to 24 s each on 4 vCPUs (AMD EPYC), summing to 64 s.", "Together these used 37 vCPU-minutes."]}}